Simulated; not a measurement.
{"formula": "K5CuAs2", "space_group": "R-3m", "property": "effective masses", "method": {"name": "r²SCAN+rVV10 without spin–orbit coupling or phonons, as the bare bands' conductivity masses, averaged over each edge's carriers at 300 K", "program": "The DFT code and BoltzTraP2 26.3.1", "known_error": "We have no test on bands as narrow as its holes', whose masses depend strongly on the functional, and whose real carriers often hop as small polarons, while in our tests the electrons' masses of 12 semiconductors were 8% off HSE06's."}, "notes": ["A carrier's mass is the harmonic mean over directions.", "The distance to the next band is the least at one k-point, among the states within 0.1 eV of the edge.", "Spin–orbit coupling splits a degenerate valence top, and can make the holes' density-of-states mass lighter.", "Coordinates of k are in the reciprocal axes of the conventional cell.", "The remaining notes are on the crystal's structure and ground state.", "The gap in r²SCAN+rVV10 is typically 20 to 30% too narrow, by our tests."], "values": {"electron_mass_mₑ": 0.25, "electron_masses_by_direction_mₑ": {"in the ab plane": 0.26, "along c": 0.23}, "electron_density_of_states_mass_mₑ": 0.24, "effective_density_of_conduction_states_at_300_K_per_cm3": 3e+18, "conduction_bottom_at": "Γ", "distance_to_the_next_conduction_band_eV": 1.68, "hole_mass_mₑ": 3.8, "hole_masses_by_direction_mₑ": {"in the ab plane": 3.8, "along c": 3.7}, "hole_density_of_states_mass_mₑ": 13, "effective_density_of_valence_states_at_300_K_per_cm3": 1.2e+21, "valence_top_at": "zone-boundary point k = (0, 0, 1.5)", "distance_to_the_next_valence_band_eV": 0.0}, "structure": {"cell": {"a": 5.641, "c": 26.209}, "sites": [["K", "3a", 0, 0, 0], ["K", "6c", 0, 0, 0.1359], ["K", "6c", 0, 0, 0.2831], ["Cu", "3b", 0, 0, 0.5], ["As", "6c", 0, 0, 0.4122]], "relaxed_in": "r²SCAN+rVV10", "starting_structure": "a calculated one from the Alexandria database"}, "ground_state": {"method": "r²SCAN+rVV10", "program": "dft", "energy_above_hull_meV_per_atom": 0, "magnetic_order": "none"}, "notes_on_the_results": {"notes": ["Two bands meet at the valence top, to within 5 meV."]}, "run_times": {"this_property": ["r²SCAN+rVV10 single point with band energies, 3 runs (8 atoms, 49 k-points): from 7 s (bands at 1 k-point) to 14 s (bands at 55 k-points) on 4 vCPUs (Intel Xeon), summing to 33 s.", "r²SCAN+rVV10 single point with band energies, 4 runs (8 atoms, 49 k-points): from 13 s (bands at 320 k-points) to 16 s (bands at 218 k-points) on 16 vCPUs (Intel Xeon), summing to 57 s.", "BoltzTraP2, band interpolation and Boltzmann transport (8 atoms, 3 bands, 499 irreducible k-points): 13 s on 4 vCPUs (AMD EPYC).", "Together these used 18 vCPU-minutes."]}}